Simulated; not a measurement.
{"property": "capture of carriers at a defect's level", "host": "4H-SiC", "formula": "SiC", "space_group": "P6_3mc", "defect": "Ti on a site of Si next to a vacancy of C", "symbol": "Ti_Si–v_C", "level": "(+2/+1)", "lies_on": "the hexagonal site of C and the quasi-cubic site of Si", "series": ["Capture at the levels of Ti_Si–v_C in 4H-SiC", "Capture at the (+2/+1) level of Ti_Si in 4H-SiC, alone and with a neighbouring defect", "Capture at the (+2/+1) level of v_C in 4H-SiC, alone and with a neighbouring defect"], "method": "Every value is calculated by DFT, and not measured, in our plane-wave PAW DFT code. Each is under its method's name: the screened hybrid HSE06; DD-r²SCAN, which is r²SCAN with a share of 1/ε∞ = 0.151 of unscreened exact exchange; the middle-range hybrid HISS; or plain r²SCAN, whose gap is too narrow. The cell has 160 sites, on r²SCAN's lattice, with a shifted 2×2×2 k-mesh and smooth cutoffs centred on 390 eV (HSE06, DD-r²SCAN, HISS and r²SCAN). Each charge's start came from a search of many sites, shapes and spins in r²SCAN and HSE06, on an earlier build. HSE06 relaxed those starts. To find two states that a downhill path joins, one charge's structure is then given the other charge and relaxed. Each method relaxed both states at those spins, and followed each along the line through the minima, with closed shells kept unpolarised. Lower electronic states were searched for at both minima's structures, and not at the other points. The points take a looser SCF tolerance than the default, which moved a test's energy by under 0.2 meV. Where the carrier leaves its orbital on the defect, the difference of the two curves is extended as a straight line. Levels have Kumagai and Oba's correction (Phys. Rev. B 89, 195205), and count from that method's own band edges. The ions beyond the cell are added, as a second vibration that a point charge displaces, to the relaxation energies, Huang–Rhys factors, light, barriers and cross-sections. Cross-sections follow Alkauskas, Yan and Van de Walle (Phys. Rev. B 90, 075202), on each method's anharmonic curves. All take HSE06's electron–phonon coupling with the bands within 26 meV of the edge, uncorrected for the cell's charge, and a point charge's Sommerfeld factor at HSE06's harmonic mean mass. That analysis is by our own code. There is no spin–orbit coupling, dispersion term, vibrational entropy or narrowing of the gap by vibrations.", "lab_check": {"result": "This kind missed most of the marks that were set before it was compared with measurements. Only its levels passed. The figures are HSE06's, mostly for Si, Ge and GaN, and no gate oxide or silicon nitride was checked.", "levels": "Passed in HSE06 and DD-r²SCAN, and missed in the other two. 55 of 57 were found, and missed by 0.13 eV on average (10% of the gap), and by up to 0.67. DD-r²SCAN's missed by 0.13, HISS's by 0.18 and r²SCAN's by 0.28. Differences within a host missed by 0.14 eV, which is 90% of their mean size, though those over 0.2 eV had the right sign in 93% of pairs. The only three in oxides (Ga₂O₃ and ZnO) were all about 0.4 eV too shallow (34 to 71% of their depth). HSE06's gaps of GaN and AlN are 8% too narrow, and the other hybrids' 5 to 16% too wide. Oxides' gaps may be further off.", "relaxation_energies": "Missed. 20 were too large by 0.17 eV on average (53% of the measured mean), as an offset and not a factor, and the other hybrids' were larger still. In GaN about 0.07 eV of that comes from how the measured ones are defined. Changes within a host were good to 28%, and those over 0.1 eV had the right sign in 96% of pairs. Ten phonon energies were 37% too low, largely as they leave out the ions beyond the cell.", "light": "Missed. All 16 energies were too low, by 0.45 eV on average (17%; DD-r²SCAN's missed by 12% and HISS's by 11%) and by up to 1.3 in ZnO, though changes over 0.2 eV within a host all had the right sign. Ten widths in GaN were within 11% on average, but their order was unreliable.", "cross_sections": "Missed badly. 30 of 44 got a value. The 16 that release under three times their relaxation energy were off by a median factor of 10, and by up to 10⁵. The other 14 were off by a median factor of about 6,000, and by up to 10¹⁰ or more, nearly all too low, as were all 7 at attractive centres.", "barriers": "Missed. The cross-sections' own had a value for only 11, which missed by 0.02 eV on average, or as much as their size. Of the 16 classical barriers on the curves, 8 were under 0.1 eV, and the rest were 0.12 to 2.3 eV. So a high barrier or a small cross-section here doesn't show that the real capture is slow."}, "known_error": "A random sample, of 69 levels of 25 defects, was repeated in HSE06 in a cell about twice as large, at one k-point. In gaps over 2 eV the levels moved by 0.3% of the gap on average, the relaxation energies by 1.5% of their mean and the barriers by 5% of theirs. In narrower gaps those were 1.3%, 7% and 27%, the last mostly in a few cases. Cross-sections typically moved under twofold, but at worst by over 10⁵ (in Ge). By the later, fuller set of those repeats, about one in nine distances between the minima, and one in seven Huang–Rhys factors, moved by 10% or more. Searching 26 crossings in all coordinates changed their barriers by about 20% of their mean, and lowered 5 by over 0.1 eV. In a small cell, VASP's HSE06 repeated 172 sums of the two relaxation energies to 0.3% of their mean in the wider gaps, and to 0.5% in the narrower. In one more it ended in another electronic state, and was 55% higher. A barrier that rests on an extended curve is rough. Searching 61 defects again, with three times the random moves, found a lower state at 7 of their 183 stable charges (4%).", "definitions": "Q is the mass-weighted distance along the straight line from the higher charge's minimum (x = 0) to the lower's (x = 1). A charge's relaxation energy is its energy at the other's structure above its own minimum. Its phonon energy is from the cell's curvature along Q about that minimum, and its Huang–Rhys factor counts the phonons in its relaxation. A barrier on the curves is the least classical energy at which the two states meet, with the carrier at its band's edge. Tunnelling or a crossing off the line can make a real activation energy far lower, and a repulsive centre's field adds to it. Marcus's is (released − λ)²/4λ, for the mean relaxation energy λ, where the two are within twofold. A capture is inverted if it releases more than the final charge's relaxation energy. Light's energies are vertical ones, between the level and that band's edge. They're given where they lie in the gap and both charges keep the carrier on the defect, and don't show that it glows. A width is at half height, for a Gaussian. It takes one vibration along the line for all those in the cell, and so is narrower than they would give wherever soft and stiff ones both take part. A cross-section is for direct capture by many phonons alone, into one final structure, and is the coefficient over √(3kT/m), with the density-of-states mass. It leaves out capture through excited or hydrogen-like states, other vibrations, Auger capture and light, so a real one can be far larger. The carrier is taken to be in its band, though many oxides trap holes by themselves. A host's atom between the sites, with an empty site beside it, has sometimes just swung aside by about 1 Å, with its bonds whole. A small v is a vacancy.", "band_gap_eV": {"HSE06": 3.14, "DD-r²SCAN": 3.5, "HISS": 3.68, "r²SCAN": 2.61}, "level_above_valence_band_eV": {"HSE06": 0.88, "DD-r²SCAN": 0.97, "HISS": 1.14, "r²SCAN": 0.49}, "distance_between_the_minima_u½Å": {"HSE06": 1.35, "DD-r²SCAN": 1.35, "HISS": 1.34, "r²SCAN": 1.32}, "longest_move_of_an_atom_Å": {"HSE06": 0.14, "DD-r²SCAN": 0.14, "HISS": 0.15, "r²SCAN": 0.13}, "part_of_each_relaxation_energy_from_ions_beyond_the_cell_eV": 0.09, "states": [{"charge": 2, "net_spin_μB": 0, "structure_in_HSE06": "One Ti lies on a 4-fold site of Si, with 3 C at 1.98 to 2.03 Å. A 4-fold site of C is empty, 1.70 Å from the Ti.", "relaxation_energy_eV": {"HSE06": 0.44, "DD-r²SCAN": 0.45, "HISS": 0.46, "r²SCAN": 0.41}, "phonon_energy_meV": {"HSE06": 40, "DD-r²SCAN": 41, "HISS": 42, "r²SCAN": 40}, "Huang_Rhys_factor": {"HSE06": 9.5, "DD-r²SCAN": 9.6, "HISS": 9.6, "r²SCAN": 8.8}}, {"charge": 1, "net_spin_μB": 1, "structure_in_HSE06": "One Ti lies 0.33 Å from a 4-fold site of Si, with 3 C at 2.00 to 2.13 Å. A 4-fold site of C is empty, 1.62 Å from the Ti.", "relaxation_energy_eV": {"HSE06": 0.43, "DD-r²SCAN": 0.44, "HISS": 0.45, "r²SCAN": 0.41}, "phonon_energy_meV": {"HSE06": 40, "DD-r²SCAN": 41, "HISS": 41, "r²SCAN": 40}, "Huang_Rhys_factor": {"HSE06": 9.3, "DD-r²SCAN": 9.4, "HISS": 9.5, "r²SCAN": 8.7}}], "electron_capture": {"reaction": "Ti_Si–v_C(+2) + e⁻ → Ti_Si–v_C(+1)", "centre": "attractive", "energy_released_eV": {"HSE06": 2.26, "DD-r²SCAN": 2.53, "HISS": 2.55, "r²SCAN": 2.11}, "barrier_rests_on_an_extended_curve_in": "HSE06, DD-r²SCAN, HISS and r²SCAN", "barrier_on_the_curves_eV": {"DD-r²SCAN": "over 2.5", "HISS": "over 2.5"}, "Marcus's_barrier_eV": {"HSE06": 1.9, "DD-r²SCAN": 2.44, "HISS": 2.4, "r²SCAN": 1.79}, "emitted_light_eV": {"HSE06": 1.83, "DD-r²SCAN": 2.09, "HISS": 2.1, "r²SCAN": 1.71}, "its_width_at_0_K_eV": {"HSE06": 0.36, "DD-r²SCAN": 0.37, "HISS": 0.37, "r²SCAN": 0.35}, "absorbed_light_that_frees_the_carrier_eV": {"HSE06": 2.71, "DD-r²SCAN": 2.98, "HISS": 3.01, "r²SCAN": 2.52}, "doubts_on_the_cross_section": "In HSE06 the capture releases over three times its relaxation energy, where one vibration gives far too little, and other routes usually take over. An attractive centre often captures much faster through its hydrogen-like states.", "direct_multiphonon_cross_section_at_300_K_cm²": {"HSE06": "under 1e-24", "DD-r²SCAN": "under 1e-24", "HISS": "under 1e-24", "r²SCAN": 4.7e-24}, "in_HSE06": {"coupling_eV_per_u½Å": 0.037, "coupling_taken_at": "Ti_Si–v_C(+1)", "Sommerfeld_factor_at_300_K": 19.0}}, "hole_capture": {"reaction": "Ti_Si–v_C(+1) + h⁺ → Ti_Si–v_C(+2)", "centre": "repulsive", "energy_released_eV": {"HSE06": 0.88, "DD-r²SCAN": 0.97, "HISS": 1.14, "r²SCAN": 0.49}, "barrier_on_the_curves_eV": {"r²SCAN": 0.0}, "Marcus's_barrier_eV": {"HSE06": 0.11, "DD-r²SCAN": 0.15, "HISS": 0.25, "r²SCAN": 0.0}, "emitted_light_eV": {"HSE06": 0.43, "DD-r²SCAN": 0.52, "HISS": 0.67, "r²SCAN": 0.09}, "its_width_at_0_K_eV": {"DD-r²SCAN": 0.37, "HISS": 0.38}, "absorbed_light_that_frees_the_carrier_eV": {"HSE06": 1.31, "DD-r²SCAN": 1.41, "HISS": 1.58, "r²SCAN": 0.9}, "direct_multiphonon_cross_section_at_300_K_cm²": {"HSE06": 8.3e-21, "DD-r²SCAN": 3.6e-21, "HISS": 7e-22, "r²SCAN": 6.3e-20}, "its_range_among_the_hybrids_in_decades": 1.1, "in_HSE06": {"coupling_eV_per_u½Å": 0.0018, "coupling_taken_at": "Ti_Si–v_C(+2)", "Sommerfeld_factor_at_300_K": 0.0028, "coefficient_at_300_K_cm³_per_s": 7.6e-14, "cross_section_cm²": {"150 K": 9.7e-22, "450 K": 2.7e-20}, "its_activation_energy_near_300_K_eV": 0.08}}, "agreement_between_methods": {"the_level_lies": {"in the gap's lower half": "HSE06, DD-r²SCAN, HISS and r²SCAN"}, "the_lower_barrier_on_the_curves_is": {"the hole's": "HSE06, DD-r²SCAN, HISS and r²SCAN"}, "the_electron's_capture_is": {"inverted": "HSE06, DD-r²SCAN, HISS and r²SCAN"}, "the_hole's_capture_is": {"inverted": "HSE06, DD-r²SCAN, HISS and r²SCAN"}, "range_of_λ_among_the_hybrids_as_percent_of_its_mean": 4}, "atoms_in_HSE06": {"orbital_that_takes_the_carrier": "By Löwdin's projections at x = 0.5 and one k-point, which can make like atoms differ, it has 42% on Ti1 (mostly d), 14% on Si3 (mostly p), 6% on Si1 (mostly p) and 6% on Si2 (mostly p), and 5% on the half of the atoms that is furthest from the defect.", "bonds_and_near_distances_that_change_most_Å_from_+2_to_+1": ["Si3–Ti1 3.016 → 2.816", "Si2–Si1 3.268 → 3.119", "C3–Ti1 2.027 → 2.131", "Si2–Ti1 3.085 → 2.995", "C4–Ti1 2.937 → 2.862", "Si4–C4 1.968 → 1.925", "Si1–C5 1.852 → 1.881", "Si2–C6 1.851 → 1.880", "Si5–C7 1.923 → 1.895"], "shortest_distances_between_a_vacancy's_neighbours_Å": ["Si–Ti 3.02 → 2.82 (3.08 in the perfect crystal)", "Si–Ti 3.08 → 2.99 (3.08 in the perfect crystal)", "Si–Ti 3.08 → 3.00 (3.08 in the perfect crystal)", "Si–Si 3.27 → 3.12 (3.08 in the perfect crystal)", "Si–Si 3.26 → 3.22 (3.08 in the perfect crystal)", "Si–Si 3.27 → 3.22 (3.08 in the perfect crystal)"], "columns": "atom | place at x = 0, in Å from the defect's middle | move to x = 1, in Å | moments at x = 0 and 1, in μB", "nearest_atoms": ["Ti1 | 0.71 -0.41 0.24 | -0.05 0.03 -0.13 | 0.00 0.43", "C1 | 2.43 0.43 -0.26 | 0.01 0.02 -0.02 | 0.00 0.00", "C2 | 0.84 -2.32 -0.26 | -0.01 -0.02 -0.02 | 0.00 0.00", "Si1 | -0.73 2.31 0.41 | -0.02 -0.07 0.03 | 0.00 0.06", "Si2 | -2.37 -0.52 0.41 | 0.06 0.06 0.03 | 0.00 0.06", "Si3 | -0.75 0.43 -2.26 | 0.04 -0.03 0.05 | 0.00 0.14", "C3 | 0.83 -0.48 2.26 | -0.03 0.01 -0.02 | 0.00 0.01", "C4 | 0.82 -0.47 -2.69 | 0.03 -0.02 -0.04 | 0.00 0.06", "C5 | 0.83 3.04 -0.25 | -0.02 -0.03 0.01 | 0.00 0.00", "C6 | -2.22 -2.24 -0.25 | 0.01 0.03 0.01 | 0.00 0.00", "C7 | -2.23 -0.47 2.26 | -0.02 0.00 0.03 | 0.00 0.02", "Si4 | 0.82 -0.47 -4.66 | 0.01 -0.01 0.00 | 0.00 0.02", "Si5 | -3.80 -1.38 2.90 | 0.00 0.00 0.01 | 0.00 0.01"]}, "curves_in_HSE06": {"columns": "x | Q in u½Å | the cell's energy in eV above its own minimum, of Ti_Si–v_C(+2) | of Ti_Si–v_C(+1). Brackets mark a point that the curve leaves out, as one charge's electrons are changing their state there or before it, and a dash one that wasn't obtained.", "points": ["-2.64 | -3.57 | 2.609 | –", "-1.95 | -2.64 | 1.406 | –", "-1.29 | -1.74 | 0.604 | –", "-0.63 | -0.85 | 0.141 | (0.771)", "0.00 | 0.00 | 0.000 | 0.343", "0.25 | 0.34 | 0.022 | 0.194", "0.50 | 0.68 | 0.089 | 0.087", "0.75 | 1.01 | 0.200 | 0.022", "1.00 | 1.35 | 0.356 | 0.000", "1.63 | 2.21 | 0.945 | 0.145", "2.28 | 3.08 | 1.830 | 0.611", "2.92 | 3.95 | (2.933) | 1.412", "3.58 | 4.83 | (4.169) | 2.608"]}, "host_crystal": {"primitive_cell_Å": ["3.0779 0.0000 0.0000", "-1.5390 2.6655 0.0000", "0.0000 0.0000 10.0772"], "supercell_matrix": [[0, 4, 0], [2, -1, -1], [-5, -2, 0]], "nearest_image_Å": 12.3, "means_over_directions_in_r²SCAN": {"optical_permittivity": 6.64, "static_permittivity": 10.0, "mean_longitudinal_optical_phonon_meV": 121}, "masses_of_one_band_and_valley_in_HSE06": {"electron": {"density_of_states": 0.35, "harmonic_mean": 0.34}, "hole": {"density_of_states": 1.6, "harmonic_mean": 0.68}}}, "run_times": ["HSE06 relaxation and search for lower electronic states in our DFT code, 3 runs (159 atoms): 24 to 29 s each on one H200.", "HSE06 in our DFT code: both charges' relaxations, the points of both curves, and the searches for lower electronic states (159 atoms): 183 s on one H200.", "HSE06 relaxation of the perfect supercell, and band edges in the primitive cell, in our DFT code (160 atoms): 12 s on one H200.", "HSE06 electron–phonon couplings with the band edges in our DFT code (159 atoms): 101 s on one H200.", "DD-r²SCAN in our DFT code: both charges' relaxations, the points of both curves, and the searches for lower electronic states (159 atoms): 200 s on one H200.", "DD-r²SCAN relaxation of the perfect supercell, and band edges in the primitive cell, in our DFT code (160 atoms): 15 s on one H100.", "HISS in our DFT code: both charges' relaxations, the points of both curves, and the searches for lower electronic states (159 atoms): 232 s on one H100.", "HISS relaxation of the perfect supercell, and band edges in the primitive cell, in our DFT code (160 atoms): 33 s on one H200.", "r²SCAN in our DFT code: both charges' relaxations, the points of both curves, and the searches for lower electronic states (159 atoms): 983 s on 32 vCPUs (Intel Xeon).", "r²SCAN relaxation of the perfect supercell, and band edges in the primitive cell, in our DFT code (160 atoms): 17 s on 32 vCPUs (AMD EPYC)."]}